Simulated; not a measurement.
{"formula": "SrCaPd2", "space_group": "Amm2", "property": "plasma frequency and Fermi velocity", "method": {"name": "r²SCAN", "program": "The DFT code and BoltzTraP2 26.3.1", "known_error": "In our tests on 28 metals, its plasma frequencies missed the measured ones by 13% in the median and were mostly too high, most of all in the magnets Fe and FeSn, at 1.7 and 2.6 times the measured."}, "notes": ["BoltzTraP2 interpolated the bands from 6318 irreducible k-points. The sums over the Fermi surface are at 300 K, without spin–orbit coupling. The plasma frequency is Drude's, unscreened. All electrons are taken to have one mean free path λ, which isn't calculated. Correlations that make electrons heavier are left out."], "values": {"plasma_frequency_eV": 2.41, "rms_fermi_velocity_1e5_m_per_s": 4.22, "resistivity_times_mean_free_path_1e-16_ohm_m2": 42.0, "lowest_plasma_frequency_eV": 2.17, "highest_plasma_frequency_eV": 2.75, "resistivity_times_mean_free_path_along_best_axis_1e-16_ohm_m2": 30.7, "resistivity_times_mean_free_path_along_worst_axis_1e-16_ohm_m2": 63.4}, "structure": {"cell": {"a": 4.449, "b": 4.091, "c": 11.081}, "sites": [["Sr", "2a", 0, 0, 0], ["Ca", "2b", 0.5, 0, 0.2781], ["Pd", "2a", 0, 0, 0.7193], ["Pd", "2b", 0.5, 0, 0.5728]], "relaxed_in": "r²SCAN", "starting_structure": "a calculated one from the Alexandria database"}, "ground_state": {"method": "r²SCAN", "program": "dft", "energy_above_hull_meV_per_atom": 16, "magnetic_order": "none"}, "notes_on_the_results": {"notes": ["The plasma frequency is 2.75 eV along a, 2.28 along c and 2.17 along b, with a root mean square of 2.41. On their own k-mesh, these sums have 0.32 states per eV and atom at the Fermi level.", "The resistivity times λ is 30.7 × 10⁻¹⁶ Ω m² along a, 43.5 along c and 63.4 along b, with a harmonic mean of 42.0."]}, "run_times": {"this_property": ["r²SCAN single point with band energies, 6 runs (4 atoms, 480 k-points): from 22 s (bands at 136 k-points) to 36 s (bands at 320 k-points) on 4 vCPUs (AMD EPYC), summing to 2.8 min.", "r²SCAN single point with band energies, 5 runs (4 atoms, 480 k-points): from 10 s (bands at 808 k-points) to 30 s (bands at 2,299 k-points) on 16 vCPUs, summing to 91 s.", "BoltzTraP2, band interpolation and Boltzmann transport, 4 runs (4 atoms, 3 bands): from 5 s (136 irreducible k-points) to 27 s (2,299 irreducible k-points) on 4 vCPUs (Intel Xeon), summing to 46 s.", "BoltzTraP2, band interpolation and Boltzmann transport (4 atoms, 3 bands, 6,318 irreducible k-points): 2.4 min on 32 vCPUs (AMD EPYC).", "Together these used 1.9 vCPU-hours."]}}